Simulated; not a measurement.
{"formula": "ScNiAu2", "space_group": "I-4m2", "property": "Mössbauer parameters", "of": {"nucleus": "197Au"}, "method": {"name": "r²SCAN", "program": "dft", "known_error": "Those of linear gold(I) were 11 to 38% too small, and those of square-planar gold(III) up to 1.9 mm/s off, most of all where the measured one is near zero."}, "notes": ["Spin–orbit coupling is left out, which can move the gradients at and beside Au. In our tests it moved some heavy elements' by next to nothing, and Bi's in Bi₂Se₃ by over half.", "The line was fitted to shifts from −1.47 to +2.45 mm/s, so one outside that range may be further off."], "caution": "Some of these results are doubtful; see the notes after them.", "structure": {"cell": {"a": 3.942, "c": 8.232}, "sites": [["Sc", "2a", 0, 0, 0], ["Ni", "2c", 0, 0.5, 0.25], ["Au", "2b", 0, 0, 0.5], ["Au", "2d", 0, 0.5, 0.75]], "relaxed_in": "r²SCAN", "starting_structure": "a calculated one from the Alexandria database"}, "values": {"sites": {"Au1": {"isomer_shift_mm_per_s": null, "quadrupole_splitting_mm_per_s": -2.28, "Vzz_1e21_V_per_m2": -21.5, "asymmetry": 0, "Vzz_axis": "along c"}, "Au2": {"isomer_shift_mm_per_s": null, "quadrupole_splitting_mm_per_s": -0.15, "Vzz_1e21_V_per_m2": -1.38, "asymmetry": 0, "Vzz_axis": "along c"}}}, "ground_state": {"method": "r²SCAN", "program": "dft", "energy_above_hull_meV_per_atom": 113, "magnetic_order": "none"}, "notes_on_the_results": {"notes": ["The parameters are for atoms at rest. Velocities are for the γ ray of 77.3 keV. The splitting has the sign of eQVzz, for the ground level's tabulated quadrupole moment Q of +547 mb (Stone, IAEA, INDC(NDS)-0833, 2021). A site's number counts its element's sites in the structure's order.", "At Au1 the isomer shift comes out as +3.78 mm/s.", "At Au2 the isomer shift comes out as +3.30 mm/s.", "At Au2, a coarser mesh of k-points changes the quadrupole splitting by 0.01 mm/s.", "By Löwdin's projections in the DFT code, Au1's d orbitals hold 9.63 electrons, and dxy + dx²−y² − (dxz + dyz)/2 − dz² is −0.04, with z along the axis of Vzz; Au2's d orbitals hold 9.62 electrons, and dxy + dx²−y² − (dxz + dyz)/2 − dz² is +0.01, with z along the axis of Vzz. These counts move charge from anions to cations, so they compare only between sites with like neighbours, and to about 0.03 electron. A positive imbalance makes Vzz more positive, but uneven p orbitals, which aren't counted, often outweigh it.", "The isomer shift is against a source in Pt, from the density at the nucleus by a straight line that is fitted to the measured shifts of 12 sites. It misses those by nearly a fifth of their range, so the shift isn't given as a value."]}, "run_times": {"this_property": ["r²SCAN single point with electric field gradients (4 atoms, 16,000 k-points): 3.2 min on 4 vCPUs (Intel Xeon).", "r²SCAN single point with electric field gradients on a coarser k-mesh as a check (4 atoms, 6,615 k-points): 64 s on 4 vCPUs (Intel Xeon).", "r²SCAN single point (4 atoms, 3,456 k-points): 68 s on 4 vCPUs (Intel Xeon).", "Together these used 22 vCPU-minutes."]}}